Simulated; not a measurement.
{"film": "amorphous In–Ga oxide (In:Ga = 1:1)", "defect": "none", "method": "Plane-wave PAW DFT in VASP 6.6.1, with the potentials In_d, Ga_d_GW, Zn, O and H, at 450 eV, in a periodic amorphous cell of about 72 metal atoms, made self-consistent at the one k-point (¼, ¼, ¼). Each run begins with a rough one in PBEsol, which in a charged cell gives a BRMIX warning, as it starts from neutral atoms. Every run is a single point at a structure that r²SCAN relaxed in our DFT code, in a cell that a learned potential had quenched. r²SCAN and LAK are meta-GGAs, and HSE06 is a screened hybrid. A shift is a core electron's binding energy, as XPS sees it, less its element's mean in the perfect cell. An initial-state shift has no hole, and is that of the depth of r²SCAN's 1s level, for the metals too. A shift with the hole comes from the cost in total energy of taking an electron from one atom's O 1s, In 3d, Ga 2p or Zn 2p shell and out of the cell, while the valence electrons relax, without spin, and the atoms and the other core electrons are held. That cost less the 1s level's depth is set against its mean over eight O, or two atoms of that metal, drawn at random from the perfect cell, and the difference is added to the initial-state shift. So a cell's drawn atoms of one element have the same mean shift in every method, and the methods' agreement on the metals is partly by construction. The crystals were relaxed in r²SCAN in VASP, and then run likewise. In, Ga and Zn count as bonded to O within 2.65, 2.35 and 2.5 Å, and to H within 2.45, 2.2 and 2.25, and H to O within 1.3.", "film's_making": "The film is modelled by 8 cubic, periodic and stoichiometric cells of 180 atoms, with no surface and no hydrogen of their own. A learned potential cooled each from a melt, at 10 K/ps from 1,900 to 700 K, at no pressure. r²SCAN relaxed the cells to zero pressure, though a cube keeps a shear stress of about 1 GPa, and aged them: it put a vacancy (neutral, and +2) or a proton at each O, or a hydride beside each metal atom, relaxed, undid that and relaxed again, and kept any form that was over 0.04 eV lower with no O–O or metal–metal bond. A wider search can still find lower ones. A sputtered or ALD film isn't made so, and its structure may differ.", "known_errors": "An initial-state shift can have the wrong sign beside a defect: in our first 450 or so defects, r²SCAN's hole added 0.4 to 1.0 eV at a hydroxyl, and took 0.3 to 1.0 eV from a metal with trapped electrons, 0.2 ± 0.1 from a hydride's metal and 0.1 ± 0.2 from an O beside a vacancy. Beside a charged defect that was alone, with no free carriers, the shifts would be roughly 0.2 eV higher for each positive charge and lower for each negative one, which can be 100% of them, and that isn't added. The few drawn atoms leave the zero of the shifts with a hole unsure by about 0.04 eV, or 8% of a shift of 0.5 eV. In five defects' cells, a cutoff of 600 eV or four k-points moved r²SCAN's shifts by at most 0.01 eV, or 2% of their mean size. Between gases, such shifts were within about 5% of those of PySCF with all electrons, though each metal had only two or three gases. No larger cell was tried, and no second code has repeated a film.", "lab_check": "Against hydroxyls' measured O 1s shifts in eight crystalline hydroxides and oxyhydroxides, r²SCAN's were 14% (0.16 eV) off on average, mostly too small, which passes our bar of 25%. LAK's and HSE06's were 12% off. In amorphous InGaZnO₄, ZnGa₂O₄ and ZnAl₂O₄, seven separations of O 1s from a metal's line, less the same in that metal's own oxide, were 92% (0.23 eV) off in r²SCAN, which misses that bar, though the sources themselves scatter by 0.1 to 0.3 eV. The shifts of metal–metal bonds in GaSe and InSe had the right sign and were 33% too small, but are too few for a test. No shift at a vacancy or a hydride was checked.", "series": "XPS shifts: perfect cells of amorphous In–Ga oxide (In:Ga = 1:1)", "cell": {"name": "cell 1", "atoms": "In36 Ga36 O108", "side_Å": 13.14, "film's_density_g/cm³": 6.02}, "atoms": [{"line": "In 3d of atom 6", "neighbours": "O at 2.03, 2.06, 2.15, 2.17 and 2.21 Å; nearest metal Ga at 3.17 Å", "initial-state_shift_in_r²SCAN_eV": -0.09, "shift_with_the_hole_eV": {"r²SCAN": -0.11, "LAK": -0.13, "HSE06": -0.09}}, {"line": "In 3d of atom 25", "neighbours": "O at 2.10, 2.12, 2.18, 2.19, 2.24 and 2.28 Å; nearest metal Ga at 3.21 Å", "initial-state_shift_in_r²SCAN_eV": -0.28, "shift_with_the_hole_eV": {"r²SCAN": -0.26, "LAK": -0.24, "HSE06": -0.27}}, {"line": "Ga 2p of atom 41", "neighbours": "O at 1.80, 1.83, 1.87 and 1.91 Å; nearest metal Ga at 3.07 Å", "initial-state_shift_in_r²SCAN_eV": 0.32, "shift_with_the_hole_eV": {"r²SCAN": 0.28, "LAK": 0.29, "HSE06": 0.29}}, {"line": "Ga 2p of atom 53", "neighbours": "O at 1.82, 1.83, 1.84 and 1.89 Å; nearest metal Ga at 2.99 Å", "initial-state_shift_in_r²SCAN_eV": -0.01, "shift_with_the_hole_eV": {"r²SCAN": 0.03, "LAK": 0.01, "HSE06": 0.02}}, {"line": "O 1s of atom 75", "neighbours_(and_how_many_O_each_metal_has)": "In at 2.08 Å (5 O), In at 2.14 Å (6 O), In at 2.18 Å (6 O)", "initial-state_shift_in_r²SCAN_eV": -0.68, "shift_with_the_hole_eV": {"r²SCAN": -0.88, "LAK": -0.89, "HSE06": -0.89}}, {"line": "O 1s of atom 88", "neighbours_(and_how_many_O_each_metal_has)": "Ga at 1.88 Å (5 O), Ga at 1.89 Å (4 O), In at 2.17 Å (5 O)", "initial-state_shift_in_r²SCAN_eV": -0.13, "shift_with_the_hole_eV": {"r²SCAN": -0.01, "LAK": 0.0, "HSE06": -0.02}}, {"line": "O 1s of atom 92", "neighbours_(and_how_many_O_each_metal_has)": "In at 2.02 Å (4 O), In at 2.06 Å (5 O), In at 2.16 Å (6 O)", "initial-state_shift_in_r²SCAN_eV": -0.29, "shift_with_the_hole_eV": {"r²SCAN": -0.37, "LAK": -0.37, "HSE06": -0.38}}, {"line": "O 1s of atom 95", "neighbours_(and_how_many_O_each_metal_has)": "Ga at 1.88 Å (5 O), In at 2.15 Å (5 O), In at 2.16 Å (5 O), In at 2.33 Å (7 O)", "initial-state_shift_in_r²SCAN_eV": -0.07, "shift_with_the_hole_eV": {"r²SCAN": -0.11, "LAK": -0.13, "HSE06": -0.11}}, {"line": "O 1s of atom 100", "neighbours_(and_how_many_O_each_metal_has)": "Ga at 1.89 Å (5 O), In at 2.02 Å (6 O), In at 2.19 Å (5 O)", "initial-state_shift_in_r²SCAN_eV": -0.53, "shift_with_the_hole_eV": {"r²SCAN": -0.58, "LAK": -0.58, "HSE06": -0.61}}, {"line": "O 1s of atom 101", "neighbours_(and_how_many_O_each_metal_has)": "Ga at 1.92 Å (5 O), In at 2.15 Å (6 O), In at 2.22 Å (6 O), In at 2.28 Å (6 O)", "initial-state_shift_in_r²SCAN_eV": 0.09, "shift_with_the_hole_eV": {"r²SCAN": 0.02, "LAK": 0.03, "HSE06": 0.04}}, {"line": "O 1s of atom 136", "neighbours_(and_how_many_O_each_metal_has)": "Ga at 1.90 Å (4 O), Ga at 1.92 Å (5 O), In at 2.07 Å (5 O)", "initial-state_shift_in_r²SCAN_eV": -0.07, "shift_with_the_hole_eV": {"r²SCAN": 0.0, "LAK": -0.02, "HSE06": -0.01}}, {"line": "O 1s of atom 155", "neighbours_(and_how_many_O_each_metal_has)": "Ga at 1.83 Å (4 O), Ga at 1.83 Å (4 O), In at 2.11 Å (6 O)", "initial-state_shift_in_r²SCAN_eV": 0.78, "shift_with_the_hole_eV": {"r²SCAN": 1.05, "LAK": 1.07, "HSE06": 1.09}}], "initial-state_shifts_of_all_its_atoms_in_r²SCAN_eV": {"In": {"atoms": 36, "standard_deviation": 0.25, "least": -0.6, "most": 0.5, "mean_by_neighbours,_where_three_or_more_have_them": {"the 13 with 5 O": -0.02, "the 20 with 6 O": 0.0}}, "Ga": {"atoms": 36, "standard_deviation": 0.23, "least": -0.48, "most": 0.44, "mean_by_neighbours,_where_three_or_more_have_them": {"the 21 with 4 O": 0.05, "the 13 with 5 O": -0.05}}, "O": {"atoms": 108, "standard_deviation": 0.37, "least": -0.69, "most": 0.97, "mean_by_neighbours,_where_three_or_more_have_them": {"the 8 with Ga3": 0.11, "the 26 with In2Ga": -0.27, "the 13 with In2Ga2": 0.25, "the 5 with In3": -0.36, "the 18 with In3Ga": 0.22, "the 6 with In4": 0.2, "the 29 with InGa2": -0.01, "the 3 with InGa3": -0.1}}}, "mean_binding_energy_of_O_1s_less_a_metal_line's,_less_the_same_in_its_crystalline_oxide_eV": {"In 3d, against In₂O₃": {"r²SCAN": 0.01, "LAK": 0.02, "HSE06": 0.0}, "Ga 2p, against β-Ga₂O₃": {"r²SCAN": -0.37, "LAK": -0.35, "HSE06": -0.36}}, "mean_seconds_for_one_hole_on_16_vCPUs,_with_the_last_two_starting_from_r²SCAN's_orbitals": {"the start in PBEsol": 286, "r²SCAN": 464, "LAK": 626, "HSE06": 2862}, "run_times": ["r²SCAN ground state, with core levels and field gradients, in VASP (180 atoms): 832 s on 16 vCPUs (AMD EPYC).", "single points with a core hole in r²SCAN, then LAK, then HSE06, in VASP, 12 runs (180 atoms): 3,256 to 4,824 s each on 16 vCPUs (AMD EPYC, Intel Xeon).", "LAK ground state, with core levels and field gradients, in VASP (180 atoms): 1,675 s on 16 vCPUs (AMD EPYC).", "HSE06 ground state, with core levels and field gradients, in VASP (180 atoms): 3,606 s on 16 vCPUs (AMD EPYC)."]}